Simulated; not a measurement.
{"formula": "KGdCu2F8", "space_group": "I422", "property": "electric field gradients and quadrupole couplings", "method": {"name": "r²SCAN+U (U = 3 eV on Cu)", "program": "dft", "known_error": "In our tests on 74 crystals, none a known magnet or with a U, 83 quadrupole couplings lay typically 10% from the measured ones, but small ones can be far off, and in four salts with nearly degenerate d orbitals Fe's Mössbauer splittings were mostly 1.6 to 3 times too large."}, "notes": ["The gradients are for atoms at rest. Vzz is the tensor's principal value of largest size. A coupling is the size of eQVzz/h, for the isotope's tabulated quadrupole moment Q (Stone, IAEA, INDC(NDS)-0833, 2021).", "Spin–orbit coupling is left out, which can move the gradients at and beside Gd. In our tests it moved some heavy elements' by next to nothing, and Bi's in Bi₂Se₃ by over half.", "The gradient at Gd is less sure than the known error says: in our tests on three metals, Gd's was 0.4 to 1.6 times the measured one.", "The gradients are those of the magnetic state, whose order, uneven filling of the orbitals or slight distortion can give a site a gradient or an asymmetry that the structure's symmetry forbids. Where it makes a site's atoms differ, the largest is given. An NQR line leaves out the hyperfine field of that order, which would split it.", "The remaining notes are on the crystal's structure and ground state.", "In our tests on five chlorides and bromides, the gap in r²SCAN with a U was up to 1.5 eV too narrow. We have tested no fluoride, whose gap may be several eV too narrow.", "r²SCAN+U can choose the wrong magnetic order, or give one to a crystal that really has none."], "caution": "The crystal's structure or ground state is in some doubt; see the notes after the results.", "structure": {"cell": {"a": 5.667, "c": 10.363}, "sites": [["K", "2a", 0, 0, 0], ["Gd", "2b", 0, 0, 0.5], ["Cu", "4d", 0, 0.5, 0.25], ["F", "16k", 0.1463, 0.307, 0.6243]], "relaxed_in": "r²SCAN+U (U = 3 eV on Cu)", "starting_structure": "a calculated one, made by putting other elements into a structure from the Materials Project or the Crystallography Open Database and relaxing it with the learned potential PET-OMat"}, "values": {"sites": {"K": {"Vzz_1e21_V_per_m2": 1.99, "asymmetry": 0.0, "isotope": "39K", "quadrupole_coupling_size_MHz": 2.9, "highest_NQR_line_MHz": 1.45}, "Gd": {"Vzz_1e21_V_per_m2": 5.55, "asymmetry": 0.0, "isotope": "155Gd", "quadrupole_coupling_size_MHz": 170, "highest_NQR_line_MHz": 85.2}, "Cu": {"Vzz_1e21_V_per_m2": -16.0, "asymmetry": 0.05, "Vzz_axis": "at right angles to c", "isotope": "63Cu", "quadrupole_coupling_size_MHz": 85.2, "highest_NQR_line_MHz": 42.6}, "F": {"Vzz_1e21_V_per_m2": 8.99, "asymmetry": 0.28}}}, "ground_state": {"method": "r²SCAN+U", "program": "dft", "energy_above_hull_meV_per_atom": 21, "magnetic_order": "antiferromagnetic", "kind_of_order_is_decided_in_this_method": false}, "notes_on_the_results": {"notes": ["Among the atoms of Cu, Vzz lies along 2 different directions.", "By Löwdin's projections, Cu's d orbitals hold 9.16 electrons, and dxy + dx²−y² − (dxz + dyz)/2 − dz² is −0.75, with z along the axis of Vzz. These counts move charge from anions to cations, so they compare only between sites with like neighbours, and to about 0.03 electron. A positive imbalance makes Vzz more positive, but uneven p orbitals, which aren't counted, often outweigh it.", "The remaining notes are on the crystal's structure and ground state.", "The magnetic order is undecided, since the lowest states are too close to rank with confidence.", "The gap depends on the order: in r²SCAN+U and on the same k-points, another state, with a net moment of 9.0 μB per formula unit, has a gap that is 0.38 eV narrower.", "The electrons with a U may settle in several states, and this is the lowest that a search found in this cell."]}, "run_times": {"this_property": ["r²SCAN+U single point with electric field gradients (24 atoms, 128 k-points, spin-polarised): 90 s on 16 vCPUs (Intel Xeon).", "r²SCAN+U single point (24 atoms, 128 k-points, spin-polarised): 1.9 min on 16 vCPUs (Intel Xeon).", "Together these used 55 vCPU-minutes."]}}